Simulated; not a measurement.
{"formula": "Li2WO4", "space_group": "R-3", "property": "effective masses", "method": {"name": "r²SCAN without spin–orbit coupling or phonons, as the bare bands' conductivity masses, averaged over each edge's carriers at 300 K", "program": "The DFT code and BoltzTraP2 26.3.1"}, "notes": ["A carrier's mass is the harmonic mean over directions.", "The distance to the next band is the least at one k-point, among the states within 0.1 eV of the edge.", "A density-of-states mass gives the effective density of states at 300 K, and can lie under the conductivity mass where a band isn't parabolic.", "Spin–orbit coupling on its heavy atoms can change the masses markedly.", "Coordinates of k are in the reciprocal axes of the conventional cell.", "The remaining notes are on the crystal's structure and ground state.", "In a wide-gap oxide of Ti, V, Nb, Ta, Mo or W, the gap in r²SCAN is typically 0 to 15% below the measured edge of absorption, by our tests."], "caution": "Some of these results are doubtful; see the notes after them.", "values": {"electron_mass_mₑ": 28, "electron_masses_by_direction_mₑ": {"in the ab plane": 36, "along c": 19}, "electron_density_of_states_mass_mₑ": 15, "effective_density_of_conduction_states_at_300_K_per_cm3": 1.4e+21, "conduction_bottom_at": "near k = (0.04, 0.96, 0.01)", "distance_to_the_next_conduction_band_eV": 0.0, "hole_mass_mₑ": 12, "hole_masses_by_direction_mₑ": {"in the ab plane": 20, "along c": 6.7}, "hole_density_of_states_mass_mₑ": 12, "effective_density_of_valence_states_at_300_K_per_cm3": 1e+21, "valence_top_at": "Γ", "distance_to_the_next_valence_band_eV": 0.0}, "structure": {"cell": {"a": 14.336, "c": 9.553}, "sites": [["Li", "18f", 0.0191, 0.2112, 0.4135], ["Li", "18f", 0.0241, 0.2148, 0.085], ["W", "18f", 0.0202, 0.2157, 0.7493], ["O", "18f", 0.0008, 0.3287, 0.7477], ["O", "18f", 0.0913, 0.2166, 0.9034], ["O", "18f", 0.0884, 0.2143, 0.5942], ["O", "18f", 0.098, 0.2073, 0.2495]], "relaxed_in": "r²SCAN", "starting_structure": "a measured one from the Crystallography Open Database"}, "ground_state": {"method": "r²SCAN", "program": "dft", "energy_above_hull_meV_per_atom": 0, "magnetic_order": "none"}, "notes_on_the_results": {"on_the_method": {"known_error": "We have no test on bands as narrow as its electrons' and holes', whose masses depend strongly on the functional, and whose real carriers often hop as small polarons."}}, "run_times": {"this_property": ["r²SCAN single point with band energies, 6 runs (42 atoms, 3×3×3 k-mesh): from 7 s (bands at 2 k-points) to 74 s (bands at 320 k-points) on 16 vCPUs (AMD EPYC), summing to 3.9 min.", "BoltzTraP2, band interpolation and Boltzmann transport (42 atoms, 29 bands, 241 irreducible k-points): 8 s on 4 vCPUs (AMD EPYC).", "Together these used 63 vCPU-minutes."]}}